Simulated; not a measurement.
{"formula": "BaV8O21", "space_group": "P-1", "property": "point defect", "of": {"defect": "O vacancy", "site": ["O", "2i", 0.321, 0.6861, 0.7428]}, "method": {"name": "DD-RSH-CAM supercell at one k-point, with the atoms held where r²SCAN left them after a search in PBEsol, and corrected for its size", "program": "VASP 6.6.1, with our DFT code for the band gap and the permittivities, and pydefect 0.10.1 for the correction", "known_error": "Seven anion vacancies' levels were 0.2 eV from measured ones on average."}, "notes": ["But for a few atoms, the crystal's cell is nearly 2 copies of a smaller one. The smaller cell's bands and phonon branches are folded into this one's zone, so a gap may be direct, or a state or mode lie at Γ, only by that folding.", "The remaining notes are on the crystal's structure and ground state.", "The gap in r²SCAN is typically 20 to 30% too narrow, by our tests."], "caution": "Some of these results are doubtful; see the notes after them.", "values": {"host_band_gap_eV": 3.68, "stable_charges": [2, 1, 0], "further_charges_may_be_stable": true, "transition_levels": [{"charges": "+2/+1", "above_valence_band_eV": null, "below_conduction_band_eV": null}, {"charges": "+1/0", "above_valence_band_eV": null, "below_conduction_band_eV": null}]}, "structure": {"cell": {"a": 7.108, "b": 7.745, "c": 14.863, "alpha": 89.04, "beta": 89.86, "gamma": 76.87}, "sites": [["Ba", "2i", 0.2364, 0.053, 0.689], ["V", "2i", 0.0445, 0.8197, 0.9249], ["V", "2i", 0.083, 0.6637, 0.5214], ["V", "2i", 0.0712, 0.6195, 0.7293], ["V", "2i", 0.1568, 0.3772, 0.9275], ["V", "2i", 0.3426, 0.625, 0.0725], ["V", "2i", 0.4306, 0.3813, 0.269], ["V", "2i", 0.4117, 0.3397, 0.4762], ["V", "2i", 0.4553, 0.1803, 0.0753], ["O", "1a", 0, 0, 0], ["O", "1d", 0.5, 0, 0], ["O", "2i", 0.0249, 0.9098, 0.8264], ["O", "2i", 0.0319, 0.8154, 0.4455], ["O", "2i", 0.0639, 0.7698, 0.6242], ["O", "2i", 0.0959, 0.6111, 0.0335], ["O", "2i", 0.1071, 0.5716, 0.8587], ["O", "2i", 0.1423, 0.4236, 0.4667], ["O", "2i", 0.1325, 0.4251, 0.6878], ["O", "2i", 0.1727, 0.3335, 0.2611], ["O", "2i", 0.1913, 0.2344, 0.0492], ["O", "2i", 0.1931, 0.2236, 0.8555], ["O", "2i", 0.303, 0.7777, 0.1427], ["O", "2i", 0.3086, 0.765, 0.9514], ["O", "2i", 0.321, 0.6861, 0.7428], ["O", "2i", 0.3526, 0.5862, 0.523], ["O", "2i", 0.3907, 0.5706, 0.3123], ["O", "2i", 0.3927, 0.4274, 0.1408], ["O", "2i", 0.4026, 0.3872, 0.9652], ["O", "2i", 0.4324, 0.191, 0.5536], ["O", "2i", 0.4489, 0.2289, 0.3752], ["O", "2i", 0.4837, 0.0892, 0.1734]], "relaxed_in": "r²SCAN", "starting_structure": "a calculated one from the Materials Project"}, "ground_state": {"method": "r²SCAN", "program": "our DFT code", "energy_above_hull_meV_per_atom": 9, "magnetic_order": "none"}, "notes_on_the_results": {"notes": ["Charges from +2 to 0 were calculated, in a supercell of 120 atoms whose images lie 9.2 Å apart. There, at one mean-value k-point, away from Γ, VASP relaxed nine defect structures with PBEsol, and then, with r²SCAN, the best at each charge that the defect held. A relaxation stops, often at its first step in the second functional, once it is predicted to gain under 4 meV more in the first or 8 meV in the second, and that gain is counted. One that runs out of steps may have up to 50 meV left. The size correction (after Kumagai and Oba) uses a static permittivity of 13 to 31 by axis. Of three sites it is on the one that is lowest at a charge of +2, by 0.14 and 2.09 eV in PBEsol. Its other charges were started only there, and on another site its levels may differ. Of the 22 sites that O has, only three were calculated.", "VASP then ran DD-RSH-CAM on two of the defect's structures and on the perfect cell, with the atoms held. Those are the states that were stable in r²SCAN or might become so, and the hybrid hasn't tested any other charge. The valence-band top is the perfect cell's highest level, moved by r²SCAN's step from its k-point to the true top, and the gap of 3.7 eV is DD-RSH-CAM's by our DFT code. DD-RSH-CAM's share of exact exchange falls from 100% at short range to 21% at long range, which is the inverse of the crystal's electronic permittivity, and is half way between at 0.4 Å. Where a band edge is made of d levels whose shell isn't full, DD-RSH-CAM's gap can be far too wide: by 1 to 3 eV in the monoxides from MnO to NiO (Liu et al., 2020, J. Phys.: Condens. Matter 32, 015502). In our tests it is 0.7 eV too wide in TiO₂, whose shell is empty, and in LiCoO₂, whose cobalt has no moment, it is 6.5 eV where HSE06 gives 4.2.", "A carrier that is widely spread in r²SCAN isn't shown to be localised in the hybrid. In so small a cell its exchange with itself and the size correction then make its level too deep, so that isn't settled.", "As the Fermi level rises through the gap, the defect's charge goes from +2 to +1, then 0. (+2/+1) isn't settled, and came out 2.48 eV above the valence-band top and 1.21 eV below the conduction-band bottom. (+1/0) isn't settled: at a charge of 0, a further electron may well be held like the one before it, but this method can't show by how much. It isn't known whether the defect can turn negative.", "Counting from the valence-band top, the study from r²SCAN's energies, in HSE06's gap of 2.4 eV, has (+2/+1) shallow, about 0.19 eV from the conduction-band bottom by a hydrogen-like model; (+1/0) shallow, about 0.046 eV from the conduction-band bottom by a hydrogen-like model.", "At a charge of +2, its 2 nearest V (at first 1.73 to 1.97 Å away) move by 0.1 to 0.4 Å outwards. At a charge of +1, with one unpaired electron and 70% of the atoms' spin on two V and one O, its 2 nearest V (at first 1.73 to 1.97 Å away) move by up to 0.4 Å outwards.", "At a charge of +1, DD-RSH-CAM leaves a force of 2.6 eV/Å, net of any in the perfect cell, on an atom, so that state might gain up to some tenths of an eV by relaxing."]}, "run_times": {"this_property": ["Our DFT code, r²SCAN DFPT permittivity and Born charges with their ground state (60 atoms, 32 k-points, further k-points of its own for the field's response): 10 min on 16 vCPUs (Intel Xeon).", "Our DFT code, RPA@r²SCAN dielectric matrix at one q-point with its ground state (60 atoms, 2 k-points, 3,324 empty bands, 100 eV screening cutoff): 11 min on 16 vCPUs (Intel Xeon).", "Our DFT code, DD-RSH-CAM single point (60 atoms, 12 k-points): 11 min on 32 vCPUs (Intel Xeon).", "Our DFT code, r²SCAN single point (60 atoms, 18 k-points): 47 s on 4 vCPUs (Intel Xeon 6975P-C).", "Our DFT code, HSE06 single point (60 atoms, 12 k-points): 5.7 min on 32 vCPUs (Intel Xeon).", "Our DFT code, r²SCAN single point with band energies (60 atoms, 24 k-points, bands at 4 k-points): 18 s on 16 vCPUs (AMD EPYC).", "Our DFT code, r²SCAN DFPT Γ-point phonons, permittivity and Born charges with their ground state (60 atoms, 32 k-points, further k-points of its own for the field's response): 32 min on 16 vCPUs (AMD EPYC).", "pydefect, finite-size charge corrections, 9 runs: 2 to 4 s each on 4 vCPUs, summing to 27 s.", "Its runs, timed or not, include those on the perfect crystal, and the semilocal search for the defect's structures."]}}